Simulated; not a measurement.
{"formula": "ScHfAl2", "space_group": "Cmmm", "property": "electric field gradients and quadrupole couplings", "method": {"name": "r²SCAN", "program": "dft", "known_error": "In our tests on 74 crystals, none a known magnet or with a U, 83 quadrupole couplings lay typically 10% from the measured ones, but small ones can be far off, and in four salts with nearly degenerate d orbitals Fe's Mössbauer splittings were mostly 1.6 to 3 times too large."}, "notes": ["The gradients are for atoms at rest. Vzz is the tensor's principal value of largest size. A coupling is the size of eQVzz/h, for the isotope's tabulated quadrupole moment Q (Stone, IAEA, INDC(NDS)-0833, 2021).", "Spin–orbit coupling is left out, which can move the gradients at and beside Hf. In our tests it moved some heavy elements' by next to nothing, and Bi's in Bi₂Se₃ by over half.", "The gradients are those of the magnetic state, whose order, uneven filling of the orbitals or slight distortion can give a site a gradient or an asymmetry that the structure's symmetry forbids. Where it makes a site's atoms differ, the largest is given. An NQR line leaves out the hyperfine field of that order, which would split it."], "caution": "Some of these results are doubtful; see the notes after them.", "values": {"sites": {"Sc": {"Vzz_1e21_V_per_m2": -1.65, "asymmetry": 0.22, "isotope": "45Sc", "quadrupole_coupling_size_MHz": 8.8, "highest_NQR_line_MHz": 1.88}, "Hf": {"Vzz_1e21_V_per_m2": -10.6, "asymmetry": 0.37, "isotope": "177Hf", "quadrupole_coupling_size_MHz": 865, "highest_NQR_line_MHz": 183}, "Al": {"Vzz_1e21_V_per_m2": -2.52, "asymmetry": 0.1, "Vzz_axis": "at 41° to its shortest bond (to Hf)", "isotope": "27Al", "quadrupole_coupling_size_MHz": 8.94, "highest_NQR_line_MHz": 2.68}}}, "structure": {"cell": {"a": 6.089, "b": 8.321, "c": 2.986}, "sites": [["Sc", "2a", 0, 0, 0], ["Hf", "2b", 0.5, 0, 0], ["Al", "4f", 0.25, 0.25, 0.5]], "relaxed_in": "r²SCAN", "starting_structure": "a calculated one from the Alexandria database"}, "ground_state": {"method": "r²SCAN", "program": "dft", "energy_above_hull_meV_per_atom": 65, "magnetic_order": "antiferromagnetic"}, "notes_on_the_results": {"notes": ["Among the atoms of Al, Vzz lies along 2 different directions.", "By Löwdin's projections, Al's p orbital along the axis of Vzz holds 0.95 electrons, and the two across it 0.75 each on average. These counts move charge from anions to cations, so they compare only between sites with like neighbours, and to about 0.03 electron. In our tests such counts followed large changes of a gradient, but not always those of about 10%.", "At Sc and Hf, a coarser mesh of k-points may change the gradient by up to a quarter, or by 0.04 × 10²¹ V/m² where it is small.", "The remaining notes are on the crystal's structure and ground state.", "DFT often gives a metal weak moments that the real one lacks, so this one's may not be real."]}, "run_times": {"this_property": ["r²SCAN single point with electric field gradients, 2 runs (8 atoms, spin-polarised): 55 s (1,248 k-points) and 92 s (2,640 k-points) on 16 vCPUs (AMD EPYC).", "r²SCAN single point (8 atoms, 1,440 k-points, spin-polarised): 60 s on 16 vCPUs (AMD EPYC).", "Together these used 55 vCPU-minutes."]}}